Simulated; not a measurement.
{"formula": "CeAmSe3", "space_group": "Cmcm", "property": "magnetic ground state among collinear orders", "method": {"name": "r²SCAN+rVV10", "program": "dft", "known_error": "On compounds of Ce, Yb and the actinides in our tests, it told rightly whether a magnet has a net moment or is an antiferromagnet in 29 of 41, and gave moments to 30 of 43 that have no magnetic order."}, "notes": ["The moments are spins alone, and a site's is that within a sphere whose radius is about 0.4 of its atom's shortest bond.", "A label such as Se1 counts that element's sites, in the structure's order.", "The values with spin–orbit coupling rest on a further run, with no atom moved and the spins started along c. All the others leave it out. A small change in Ce's spin doesn't show that the coupling matters little.", "The polarisation is averaged over about 0.1 eV.", "Nearly all the compounds of Am from which the hull is built are copies of like elements' compounds, so a missing competing phase is likelier than usual.", "r²SCAN leaves the 4f electron of trivalent Ce at the Fermi level, which can make an insulator a metal. A partly filled 4f shell has several states in r²SCAN, and a calculation can end in one that is up to 0.1 eV per atom above the lowest.", "A partly filled 5f shell has several states in r²SCAN, and a calculation can end in one that is up to 0.1 eV per atom above the lowest, with another gap and another ranking of the magnetic orders. In our tests against measurement, r²SCAN bound trivalent americium too weakly, by about 0.8 eV for each Am atom, and tetravalent by 0.4. So it can make americium divalent where it really isn't.", "The moments on americium are the spins alone, without the orbital moment. In trivalent americium, the usual kind, the orbital moment cancels the spin, so americium may really have no moment.", "r²SCAN+rVV10 can give a metal moments that are too large, or that the real one lacks, and can choose the wrong order.", "The moment on Ce is the spin alone, without the orbital moment, which opposes the spin and is usually larger."], "caution": "Some of these results are doubtful; see the notes after them.", "structure": {"cell": {"a": 4.123, "b": 13.228, "c": 10.186}, "sites": [["Ce", "4a", 0, 0, 0], ["Am", "4c", 0, 0.2509, 0.25], ["Se", "4c", 0, 0.9074, 0.25], ["Se", "8f", 0, 0.3563, 0.5693]], "relaxed_in": "r²SCAN+rVV10", "starting_structure": "a guess, made by putting other elements into another crystal's structure, with its cell estimated from like compounds, by learned potentials and a fit to DFT's volumes"}, "values": {"magnetic_order": "ferromagnetic", "kind_of_order_is_decided_in_this_method": true, "net_moment_μB_per_formula_unit": 7.0, "magnetisation_T": 0.59, "site_moments_μB": {"Ce": 0.61, "Am": 6.24, "Se1": -0.08, "Se2": -0.09}, "spin_polarisation_at_fermi_level_percent": 100, "whole_band_gap_of_the_insulating_spin_eV": 1.58, "with_spin_orbit": {"sizes_of_spin_moments_μB": {"Ce": 0.66, "Am": 5.98}, "net_spin_moment_μB_per_formula_unit": 6.83}, "without_it_on_the_same_k_points": {"sizes_of_spin_moments_μB": {"Ce": 0.61, "Am": 6.24}, "net_spin_moment_μB_per_formula_unit": 7.0}, "list_of_orders": [{"order": "parallel spins", "energy_meV_per_magnetic_atom": 0}, {"order": "spins opposed in all of the Am–Am pairs at 4.12 Å, half at 5.49 Å, half at 6.93 Å and none of the Am–Ce pairs at 4.18 Å", "energy_meV_per_magnetic_atom": 19.7}, {"order": "spins opposed in none of the Am–Am pairs at 4.12 Å, all at 5.49 Å, none at 6.93 Å and half of the Am–Ce pairs at 4.18 Å", "energy_meV_per_magnetic_atom": 21}]}, "ground_state": {"method": "r²SCAN+rVV10", "program": "dft", "energy_above_hull_meV_per_atom": 100}, "notes_on_the_results": {"notes": ["By their coarse meshes of k-points, the list's energies can be several meV off.", "Four compounds that might be among its lowest competing phases went uncalculated, so the energy above the hull may be too low.", "Another structure of this formula, one built by analogy with a form of CeYbSe₃, in space group Cmcm too but with its atoms arranged differently, lies 20 meV per atom below the crystal.", "One structure of this formula that might lie lower, CeAmSe₃ (structure by analogy, space group P2_1/m, with 20 atoms in its primitive cell), went uncalculated, so the energy above the hull may be too low.", "This is the lowest state found from nine collinear starts. The list's distances and energies, per Ce or Am atom, are from rougher runs with fewer k-points, on the structure relaxed from parallel spins. With the two compared states relaxed and with the full k-points, the best other state (spins opposed in none of the Am–Am pairs at 4.12 Å, all at 5.49 Å, none at 6.93 Å and half of Am–Ce at 4.18 Å) lies 19.0 meV per Ce or Am atom higher. The list leaves out further states, from +22 up.", "It is a half-metal, with its gap in the minority spin. r²SCAN puts the filled 5f levels of americium too high and the empty ones too low, which can close a gap, and then makes its magnetic order and spin polarisation unreliable.", "Spin–orbit coupling takes the ground state's density of states at the Fermi level from 1.04 to 1.90 per eV per atom. So large a change may come from a sharp peak, and is then unreliable."]}}